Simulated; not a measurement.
{"formula": "La6Ge2BiSe3", "space_group": "C2/m", "property": "optical response and colour of a metal", "method": {"name": "r²SCAN+rVV10", "program": "dft", "known_error": "In our tests on 21 metals, its reflectance near 633 nm missed the measured one by 4 percentage points in the median, but by 19 to 28 in copper, TiN and AuAl₂, and in an earlier test by 38 in VN."}, "notes": ["The spectrum is that of independent particles, without local fields or spin–orbit coupling. The free electrons' damping isn't calculated, but taken as 0.1 eV. The transitions between bands are smeared by 0.1 eV, and their lifetimes, which would smooth peaks and dips, are left out.", "A reflectance is a flat surface's at normal incidence, and the colour is that of its mirror reflection in daylight. They and ε are means over polarisations. The film is free-standing and has that mean ε, and the sunlight is AM1.5G. The sphere is far smaller than the wavelength, and a value for a range is a mean over photon energy.", "r²SCAN+rVV10 misplaces the f levels of La, so the transitions from or to them are unreliable.", "The lowest plasmon is taken as the first energy at which ε₁ rises through zero with an ε₂ under 2, or under 5 if that zero is sharp. The strongest peak of energy loss can lie far higher. Over 8 eV ε₁ often grazes zero, so the plasmon can be many eV wide, and another zero could have counted. Its energy hasn't been tested against measurement."], "values": {"unscreened_plasma_energy_of_free_electrons_eV": 2.64, "least_unscreened_plasma_energy_over_polarisations_eV": 2.54, "polarisation_of_plasmon_and_onset": "none, as they are those of the mean ε", "lowest_plasmon_eV": 11.72, "interband_onset_eV": null, "reflectance_percent": {"450 nm": 34, "550 nm": 31, "633 nm": 31, "650 nm": 31}, "permittivity_at_633_nm": {"ε1": 6.7, "ε2": 7.4}, "interband_ε2": {"0.5 eV": 0.66, "0.75 eV": 2.8, "1 eV": 6.5, "1.25 eV": 8.9, "1.5 eV": 9.5, "2 eV": 7.3, "3 eV": 8.6, "5 eV": 8.2}, "colour_CIELAB": {"L*": 63, "a*": 0, "b*": -3, "C*": 3}, "sunlight_absorbed_by_an_opaque_piece_percent": 66, "daylight_through_a_10_nm_film_percent": 47, "width_of_hyperbolic_range_eV": 0.0, "absorption_of_a_small_sphere_in_water_um2_per_um3": {"400 to 700 nm": 13, "700 to 1350 nm": 6.2}, "mean_interband_ε2_from_800_to_2500_nm": 6.0}, "structure": {"cell": {"a": 19.212, "b": 4.429, "c": 8.84, "beta": 102.52}, "sites": [["La", "4i", 0.1697, 0, 0.5782], ["La", "4i", 0.1712, 0, 0.0965], ["La", "4i", 0.4955, 0, 0.7379], ["Ge", "4i", 0.3332, 0, 0.666], ["Bi", "2a", 0, 0, 0], ["Se", "2c", 0, 0, 0.5], ["Se", "4i", 0.3355, 0, 0.1664]], "relaxed_in": "r²SCAN+rVV10", "starting_structure": "a calculated one from the Alexandria database"}, "ground_state": {"method": "r²SCAN+rVV10", "program": "dft", "energy_above_hull_meV_per_atom": 29, "magnetic_order": "none"}, "notes_on_the_results": {"notes": ["The free electrons' plasma energy is 2.64 eV (2.8 along b, 2.6 at 33° from c and 2.5 at 20° from a). The mean ε₁ first rises through zero at 0.67 eV, but with an ε₂ of 3.9 that is too damped to count as a plasmon. With such a loss a zero counts only if its width is under a fifth of its energy, and this one's width is 0.13 eV, which depends on the assumed damping. The lowest zero that is sharp, or has little loss, is the plasmon at 11.72 eV.", "Up to 8 eV, the mean ε₂ of the transitions between bands has local peaks of 9.5 at 1.4 eV and 9.0 at 2.7 eV. It is already over 1 at 0.3 eV, the lowest energy that is looked at, so no onset is given. A clear window, in which it stays under 1 just above the plasmon, is looked for only where the plasmon lies under 5 eV.", "At 633 nm, depending on the polarisation, the reflectance runs from 30 to 33%, a contrast of 4 points by the unrounded values.", "Between 0.5 and 5 eV, a small sphere of it in water absorbs with its most prominent peak at 0.63 eV, where its cross-section for each volume is 15 μm² per μm³ and ε is −4.2 + 3.1i for the polarisation that absorbs most. By 5 eV that cross-section has risen further, to 44. The sphere's plasmon needs ε₁ near −3.5 and a small ε₂.", "From 6.14 eV to 6.71 eV, ε₁ is negative for one polarisation and positive for another, and that is the widest of several such stretches. But to count as hyperbolic it has to be larger in size than ε₂ in both, and no such range is 0.05 eV wide. Within that stretch it comes nearest at 6.46 eV, where ε is −1.3 + 7.6i along b and 1.3 + 7.4i at 28° from a."]}, "run_times": {"this_property": ["r²SCAN+rVV10 single point with independent-particle optics (12 atoms, 200 k-points, 100-point k-mesh for the optics, 251 bands, k·p interpolation between the k-points): 1.7 min on 16 vCPUs (AMD EPYC)."]}}